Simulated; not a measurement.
{"formula": "Mo2N", "space_group": "I4_1/amd", "property": "a calculation that gave no result", "of": {"calculation": "a search for hops corrected by DFT", "settings": {"ion": "N", "by": "interstitial", "directions": 1}}, "method": {"name": "a search for hops corrected by DFT, for the crystal as relaxed in r²SCAN", "program": "UPET 0.3.1, and the DFT code"}, "notes": ["The remaining notes are on the crystal's structure and ground state.", "A real form can lie above another if it is made at high pressure or temperature. DFT can also misrank two forms, as r²SCAN puts rutile above anatase, and hcp Co above bcc."], "caution": "The crystal's structure or ground state is in some doubt; see the notes after the results.", "structure": {"origin_choice": 2, "cell": {"a": 4.256, "c": 7.92}, "sites": [["Mo", "8e", 0, 0.25, 0.1389], ["N", "4a", 0, 0.75, 0.125]], "relaxed_in": "r²SCAN", "starting_structure": "a measured one from the Crystallography Open Database"}, "ground_state": {"method": "r²SCAN", "program": "dft", "energy_above_hull_meV_per_atom": 44, "magnetic_order": "none"}, "notes_on_the_results": {"notes": ["No barrier is given for interstitial N, since DFT didn't settle the saddle in 10 steps from the learned potential's structure. The search ran in the learned potential PET-MAD, in a supercell of 48 atoms that repeats every 8.5 Å, with the crystal's lattice held. The interstitial is neutral, since the crystal is a metal. In PET-MAD the perfect supercell is slightly unstable: relaxed from small random shifts, its atoms end up to 0.16 Å from their sites, and its energy falls by 7.4 meV per atom, or 0.35 eV in all. The hops are those of the distorted supercell, with one of each kind standing for the rest. As the potential relaxes it, without DFT, the interstitial is at (0.00, 0.25, 0.37), with 6 Mo at 2.09 to 2.29 Å and 8 N at 2.87 to 2.99 Å. Energies are counted from the interstitial's lowest form, and the potential's values, with the same correction for the cell's size, are in brackets. Those, and the lengths of the hops, come from structures that the potential relaxed and DFT didn't. The hop calculated in r²SCAN is one of 2.88 Å along ⟨201⟩, with its saddle at 2.74 eV (2.93). DFT's steps broke off before they had settled the saddle at 2.74 eV, so that energy is only the last step's, and is no result. The potential's own energies, on structures that it relaxed and DFT didn't, give 2.93 eV. Taken as they stand, DFT's give a path in all three directions at 2.74 eV, which includes −0.27 eV for the cell's size, from structures that the potential relaxed and DFT didn't. That figure comes from a run that broke down, so it is no result. In the supercell the potential has 3.20 eV for the saddle that limits its own easiest path, and on the same structures, with no atom moved, a second potential, PET-OMat, has 3.06 eV.", "The remaining notes are on the crystal's structure and ground state.", "Another structure of this formula, one built by analogy with a form of Tc₂N, in space group P6_3/mmc, lies 25 meV per atom below the crystal."]}, "run_times": {"this_calculation": ["The learned potential PET-MAD, relaxations and nudged elastic bands for an interstitial's hops (49 atoms, at least 2 paths, minima and saddles relaxed again with 241 atoms): 4.1 min on 16 vCPUs (AMD EPYC).", "The learned potential PET-MAD, finite-difference Hessian to precondition DFT's steps, 2 runs (49 atoms): 31 to 32 s each on 4 vCPUs (Intel Xeon).", "r²SCAN single point, 20 runs (49 atoms, 5×5×5 k-mesh): 63 s to 4.2 min each on 16 vCPUs, summing to 49 min.", "Together these used 14 vCPU-hours."]}}